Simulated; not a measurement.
{"formula": "Cs2AgLuCl6", "space_group": "Fm-3m", "property": "orbital make-up of the electronic states", "method": {"name": "r²SCAN+rVV10, with Löwdin's projections of the states", "program": "our DFT code", "known_error": "In our tests on 61 crystals, our DFT code and VASP agreed within 0.05 eV on a centre and 1 point on a share nine times in ten, but another choice of orbitals often changes a share by 10 to 60% of itself, and typically moves a centre by 0.1 eV, or by 0.3 for an early metal's d and 0.7 for a metal's p."}, "notes": ["Our DFT code projects the states on free atoms' orbitals, made orthogonal by Löwdin's method, and our own script averages over energy, so counts and shares are approximate.", "A shell's centre is the mean energy of the middle 80% of its filled states, over all its element's atoms, and its marks are the means around their 10% and 90% points. Its count includes its share of the bonds, so a formally empty shell has one too.", "Energies are from the valence-band top, and states are counted down to −12 eV, or −17 for Cs 5p, Lu 5d and Cl 3p. A shell may have gaps between its marks, so its centre is a mean and needn't be a level. Weight in a distant band can pull a mark far out, and the centre too.", "The shares of the highest filled and the lowest empty state are means over any states that are degenerate with them. Those within 0.3 eV can differ, since a flatter band nearby can outweigh that state.", "The empty d shell of Cs isn't projected on, so the other atoms' shares take in part of that weight.", "The d shell of Lu is wide enough to take in part of the neighbours' states, so its weight in the filled states can be too high.", "r²SCAN puts Lu's filled 4f levels too high, so their centre is too shallow.", "These states are calculated without spin–orbit coupling, which would split Cs 5p and Lu 4f.", "The remaining notes are on the crystal's structure and ground state.", "r²SCAN+rVV10 puts Cu's and Ag's filled d levels too high, so such a compound's gap is typically 1 to 2 eV too narrow, and can close."], "caution": "Some of these results are doubtful; see the notes after them.", "structure": {"cell": {"a": 10.534}, "sites": [["Cs", "8c", 0.25, 0.25, 0.25], ["Ag", "4a", 0, 0, 0], ["Lu", "4b", 0.5, 0.5, 0.5], ["Cl", "24e", 0.2563, 0, 0]], "relaxed_in": "r²SCAN+rVV10", "starting_structure": "a calculated one from the Materials Project"}, "values": {"filled_shells": {"Cs 5p": {"electrons_per_atom": 6.0, "centre_eV": -6.87, "lower_mark_eV": -7.0, "upper_mark_eV": -6.7}, "Ag 4d": {"electrons_per_atom": 9.9, "centre_eV": -1.49, "lower_mark_eV": -3.3, "upper_mark_eV": -0.2}, "Lu 5d": {"electrons_per_atom": 1.8, "centre_eV": null, "lower_mark_eV": null, "upper_mark_eV": -1.6}, "Lu 4f": {"electrons_per_atom": 14.0, "centre_eV": -3.49, "lower_mark_eV": -3.7, "upper_mark_eV": -3.2}, "Cl 3p": {"electrons_per_atom": 5.6, "centre_eV": -2.27, "lower_mark_eV": -3.7, "upper_mark_eV": -1.1}}, "shares_within_0.3_eV_of_the_valence_band_top_percent": {"Ag 4d": 55, "Cl 3p": 40, "Lu 5d": 2, "Lu 4f": 1, "the rest": 3}, "shares_within_0.3_eV_of_the_conduction_band_bottom_percent": {"Cl 3p": 4, "Lu 5d": 1, "the rest": 96}, "shares_of_the_highest_filled_state_percent": {"Ag 4d": 52, "Cl 3p": 46, "Lu 4f": 1, "the rest": 2}, "shares_of_the_lowest_empty_state_percent": {"Cl 3p": 1, "the rest": 99}}, "ground_state": {"method": "r²SCAN+rVV10", "program": "our DFT code", "energy_above_hull_meV_per_atom": 0, "magnetic_order": "none"}, "notes_on_the_results": {"notes": ["Part of Lu 5d lies far down, among the s bands, which pull its lower mark down to −14.4 eV, and can pull its centre too, which comes out at −4.95 eV, so neither is given as a value.", "The highest energy at which Cs 5p holds most of the states is −6.75 eV, and the next band begins 2.05 eV above that.", "The rest of the states lies in shells that aren't named, such as most elements' outer s, or in no orbital, as between the atoms. At the conduction-band bottom it is so large that the named shells are a poor description. Most metals' empty p shells aren't projected on, so their neighbours' counts and shares take in part of that weight."]}, "run_times": {"this_property": ["Our DFT code, r²SCAN+rVV10 single point with density of states (10 atoms, 4×4×4 k-mesh, 9×9×9 k-mesh for the density of states): 18 s on 16 vCPUs (Intel Xeon)."]}}